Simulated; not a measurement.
{"formula": "La2Pd3AgSb4", "space_group": "P-4m2", "property": "optical response and colour of a metal", "method": {"name": "r²SCAN", "program": "dft", "known_error": "In our tests on 21 metals, its reflectance near 633 nm missed the measured one by 4 percentage points in the median, but by 19 to 28 in copper, TiN and AuAl₂, and in an earlier test by 38 in VN."}, "notes": ["The spectrum is that of independent particles, without local fields or spin–orbit coupling. The free electrons' damping isn't calculated, but taken as 0.1 eV. The transitions between bands are smeared by 0.1 eV, and their lifetimes, which would smooth peaks and dips, are left out.", "A reflectance is a flat surface's at normal incidence, and the colour is that of its mirror reflection in daylight. They and ε are means over polarisations. The film is free-standing and has that mean ε, and the sunlight is AM1.5G. The sphere is far smaller than the wavelength, and a value for a range is a mean over photon energy.", "r²SCAN misplaces the f levels of La, so the transitions from or to them are unreliable.", "The lowest plasmon is taken as the first energy at which ε₁ rises through zero with an ε₂ under 2, or under 5 if that zero is sharp. The strongest peak of energy loss can lie far higher. Over 8 eV ε₁ often grazes zero, so the plasmon can be many eV wide, and another zero could have counted. Its energy hasn't been tested against measurement."], "values": {"unscreened_plasma_energy_of_free_electrons_eV": 3.34, "least_unscreened_plasma_energy_over_polarisations_eV": 2.97, "polarisation_of_plasmon_and_onset": "across c", "lowest_plasmon_eV": 13.77, "interband_onset_eV": null, "reflectance_percent": {"450 nm": 49, "550 nm": 50, "633 nm": 50, "650 nm": 49}, "permittivity_at_633_nm": {"ε1": 3.9, "ε2": 19}, "interband_ε2": {"0.5 eV": 61, "0.75 eV": 35, "1 eV": 23, "1.25 eV": 16, "1.5 eV": 15, "2 eV": 19, "3 eV": 11, "5 eV": 8.0}, "colour_CIELAB": {"L*": 76, "a*": -1, "b*": 1, "C*": 1}, "sunlight_absorbed_by_an_opaque_piece_percent": 47, "daylight_through_a_10_nm_film_percent": 25, "width_of_hyperbolic_range_eV": 0.0, "absorption_of_a_small_sphere_in_water_um2_per_um3": {"400 to 700 nm": 17, "700 to 1350 nm": 7.3}, "mean_interband_ε2_from_800_to_2500_nm": 27}, "structure": {"cell": {"a": 4.67, "c": 10.754}, "sites": [["La", "2g", 0, 0.5, 0.2465], ["Pd", "1a", 0, 0, 0], ["Pd", "2g", 0, 0.5, 0.6221], ["Ag", "1b", 0.5, 0.5, 0], ["Sb", "1c", 0.5, 0.5, 0.5], ["Sb", "1d", 0, 0, 0.5], ["Sb", "2g", 0, 0.5, 0.8647]], "relaxed_in": "r²SCAN", "starting_structure": "a calculated one from the Alexandria database"}, "ground_state": {"method": "r²SCAN", "program": "dft", "energy_above_hull_meV_per_atom": 32, "magnetic_order": "none"}, "notes_on_the_results": {"notes": ["The free electrons' plasma energy is 3.34 eV (3.5 across c and 3.0 along c). The plasmon is given for light polarised across c, where the crystal conducts best. That polarisation's ε₁ first rises through zero at 1.38 eV, but with an ε₂ of 16 that is too damped to count as a plasmon. The lowest zero that is sharp, or has little loss, is the plasmon at 13.77 eV.", "Up to 8 eV, the mean ε₂ of the transitions between bands has a local peak of 19 at 2.0 eV. For light polarised across c, the ε₂ of the transitions between bands is already over 1 at 0.3 eV, the lowest energy that is looked at, so no onset is given. A clear window, in which it stays under 1 just above the plasmon, is looked for only where the plasmon lies under 5 eV.", "At 633 nm, depending on the polarisation, it reflects 51% across c and 47% along c, a contrast of 4 points.", "The absorption of a small sphere of it in water has no strong, clear peak between 0.5 and 5 eV, but rises to 53 μm² per μm³ by 5 eV. The sphere's plasmon needs ε₁ near −3.5 and a small ε₂.", "From 2.34 eV to 4.39 eV, ε₁ is negative for one polarisation and positive for another, and that is the widest of several such stretches. But to count as hyperbolic it has to be larger in size than ε₂ in both, and no such range is 0.05 eV wide. Within that stretch it comes nearest at 3.88 eV, where ε is −1.1 + 8.6i across c and 1.0 + 8.9i along c."]}, "run_times": {"this_property": ["r²SCAN single point with independent-particle optics (10 atoms, 256 k-points, 128-point k-mesh for the optics, 183 bands, k·p interpolation between the k-points): 2.8 min on 4 vCPUs (AMD EPYC)."]}}